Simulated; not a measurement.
{"material": "amorphous Zr₆₀Y₄₀ oxide", "family": "amorphous high-κ oxides", "design": {"base": "Y", "second": "Zr", "second_percent": 60, "third": null, "third_percent": 0, "fourth": null, "fourth_percent": 0, "nitrogen": 0}, "nominal_atomic_percent": {"O": 64.29, "Y": 14.29, "Zr": 21.43}, "method": "One cell of this glass, which learned potentials quenched from the melt and DFT then relaxed. One cell's values scatter about the glass's. Springs kept the hot anions from pairing. So fast a quench leaves more disorder than a real glass has, and the composition may really crystallise or unmix. VASP then calculated the cells in r²SCAN+rVV10 at one k-point, without spin. A cell counts as relaxed if no force is over 0.15 eV/Å. A learned potential proposes how the ions follow a strain or a field, and directions in which it slides are pinned. That can leave one cell's modulus a fifth too high. The moduli are Voigt's averages, an upper bound. Neighbours are counted within 1.32 times the cation's usual distance to its three nearest anions, and their means are over the cations. The mean bond length averages each kind of bond's median. The formation energy is from the elements' crystals and molecules, whose runs had their own cutoff and k-meshes, with no correction. The electrons' responses are plain r²SCAN's. The spectrum is of independent electrons on a finer mesh, with the empty bands raised by HSE06's shift. Tauc's line is fitted where α is 30,000 to 200,000 per cm, and no gap is given where it ends well below the cells' lowest transitions. The index is at 633 nm, from ε∞ in a finite field, with that spectrum's dispersion.", "check_against_measurements": {"summary": "Against measurements on dense films and bulk glasses of oxides and oxynitrides, this method's mean error, and its root-mean-square error in a change, were: density 1% low and 5% (45 cases); Young's modulus 18% low and 21% (29 cases); index 1% high and 3% (34 cases); dielectric constant κ 3% low and 37% (76 cases); Tauc gap 13% low and 23% (31 cases, and 1 with no value). Over amorphous materials of all sorts, they were 1% high and 2% for 50 bond lengths, and 1% high and 13% for 53 coordination numbers. No formation energy or thermal conductivity was compared.", "properties": {"density": {"bar": "met", "least_change_taken_as_resolved": "12%"}, "Young's modulus": {"bar": "missed, with an error in a change of 21% (23% among films), against a bar of 11% and 64% for predicting no change", "least_change_taken_as_resolved": "26%"}, "refractive index": {"bar": "missed, with an error in a change of 4.1% among films, against a bar of 3.5% and 19% for predicting no change", "least_change_taken_as_resolved": "7%"}, "dielectric constant κ": {"bar": "missed, with an error in a change of 37% (45% among films), against a bar of 15% and 90% for predicting no change", "least_change_taken_as_resolved": "57%"}, "Tauc gap": {"bar": "missed, with an error in a change of 23%, against a bar of 9% and 39% for predicting no change", "least_change_taken_as_resolved": "26%"}, "mean bond length": {"bar": "missed, with an error in a change of 2.7% among films, against a bar of 2% and 22% for predicting no change", "least_change_taken_as_resolved": "4%"}, "mean coordination number": {"bar": "missed, with an error in a change of 13% (15% among films), against a bar of 10% and 69% for predicting no change", "least_change_taken_as_resolved": "17%"}}}, "known_limit": "In the comparison with measurements, five of nine films with much La or Zr had a calculated κ of 1.6 to 1.8 times the measured one, though two of LaLuO₃ had a third too little. So a rise in κ that comes from adding either may not be real.", "atoms_in_the_cell": {"O": 63, "Y": 14, "Zr": 21}, "density_g_per_cm3": 5.31, "youngs_modulus_gpa": 125.035, "mean_coordination": 6.486, "mean_bond_length_angstrom": 2.194, "formation_energy_ev_per_atom": -3.745, "static_dielectric_constant": 20.917, "refractive_index": 2.093, "tauc_gap_ev": 5.262, "bulk_modulus_gpa": 98.207, "shear_modulus_gpa": 48.546, "electronic_dielectric_constant": 4.24, "hse06_gap_between_levels_at_gamma_ev": 5.168, "failures": [], "structure_from_the_learned_potential": {"cubic_cell_side_angstrom": 10.936, "positions_angstrom": {"O": [[3.997, 3.158, 8.687], [4.124, 5.168, 3.381], [5.461, 0.721, 10.771], [2.474, 8.955, 9.502], [1.36, 4.935, 2.862], [2.121, 1.729, 7.266], [4.042, 10.57, 4.513], [2.463, 0.469, 10.533], [6.464, 3.198, 10.246], [4.383, 2.13, 2.889], [1.625, 2.314, 2.551], [9.361, 6.92, 5.907], [9.21, 0.973, 10.449], [6.954, 4.753, 5.489], [7.688, 2.588, 7.907], [9.237, 3.94, 0.033], [6.627, 3.917, 2.002], [10.846, 0.983, 8.149], [3.683, 8.215, 0.982], [3.051, 5.439, 0.806], [7.019, 8.044, 7.431], [1.555, 6.388, 9.355], [3.756, 3.145, 0.478], [4.175, 10.873, 8.529], [7.397, 6.56, 10.669], [3.29, 7.841, 3.881], [0.669, 7.447, 3.741], [5.062, 2.102, 6.367], [8.976, 8.089, 3.507], [9.618, 10.561, 4.384], [9.852, 4.197, 7.872], [6.092, 7.119, 2.147], [9.444, 4.18, 3.961], [7.328, 1.426, 1.567], [10.624, 2.352, 5.702], [1.856, 4.416, 7.663], [1.611, 9.872, 6.965], [1.94, 7.275, 6.435], [7.128, 10.8, 8.96], [0.317, 7.878, 1.037], [8.642, 5.826, 2.359], [6.789, 10.34, 3.688], [9.356, 9.912, 6.985], [0.407, 5.136, 5.291], [2.441, 3.443, 4.889], [6.348, 7.32, 4.937], [9.891, 2.159, 2.45], [0.204, 10.032, 9.668], [1.466, 10.366, 4.352], [10.053, 7.276, 8.861], [6.464, 10.564, 6.29], [8.915, 10.16, 1.713], [3.971, 10.583, 1.836], [5.118, 8.429, 9.515], [4.299, 5.725, 9.354], [6.308, 9.326, 0.922], [1.119, 10.779, 1.819], [7.485, 1.882, 4.547], [7.395, 5.559, 8.193], [4.254, 5.399, 6.455], [4.306, 8.581, 6.721], [8.564, 9.068, 10.186], [1.102, 3.016, 9.96]], "Y": [[3.287, 7.261, 8.241], [8.062, 8.901, 5.408], [5.142, 6.772, 0.143], [0.044, 0.163, 5.993], [5.108, 8.959, 2.895], [0.281, 1.373, 0.532], [8.085, 7.882, 1.458], [5.717, 1.782, 8.652], [6.267, 5.508, 3.491], [2.125, 7.013, 2.024], [10.805, 9.359, 2.89], [2.542, 5.799, 4.907], [8.493, 3.293, 5.957], [0.127, 6.109, 7.261]], "Zr": [[5.542, 2.36, 1.084], [0.62, 8.091, 10.05], [8.648, 3.837, 1.895], [5.729, 0.815, 4.919], [7.428, 10.802, 0.175], [9.344, 10.639, 8.851], [8.44, 0.66, 3.137], [0.498, 2.936, 8.05], [9.933, 6.331, 4.092], [3.436, 3.242, 6.717], [2.87, 4.392, 9.881], [0.433, 3.365, 4.066], [1.974, 0.032, 8.64], [8.057, 3.972, 9.316], [8.084, 7.404, 9.043], [5.639, 9.598, 7.891], [2.658, 0.538, 2.978], [3.08, 3.843, 2.324], [6.152, 6.178, 6.567], [2.734, 9.043, 5.459], [3.974, 9.998, 10.793]]}}, "structure_relaxed_by_dft": {"cubic_cell_side_angstrom": 10.924, "positions_angstrom": {"O": [[3.967, 3.125, 8.701], [4.141, 5.152, 3.424], [5.475, 0.716, 10.766], [2.479, 8.954, 9.493], [1.367, 4.902, 2.865], [2.115, 1.751, 7.239], [4.03, 10.535, 4.525], [2.499, 0.453, 10.55], [6.435, 3.221, 10.233], [4.452, 2.065, 2.969], [1.654, 2.267, 2.609], [9.309, 6.905, 5.907], [9.182, 0.986, 10.444], [6.925, 4.791, 5.478], [7.675, 2.616, 7.907], [9.218, 3.958, 0.019], [6.607, 3.926, 1.979], [10.827, 0.991, 8.126], [3.684, 8.16, 0.967], [3.078, 5.379, 0.847], [7.024, 8.079, 7.373], [1.556, 6.381, 9.42], [3.724, 3.069, 0.54], [4.181, 10.868, 8.516], [7.44, 6.511, 10.614], [3.263, 7.821, 3.874], [0.654, 7.395, 3.724], [5.056, 2.14, 6.341], [8.947, 8.071, 3.489], [9.604, 10.541, 4.387], [9.821, 4.218, 7.869], [6.109, 7.088, 2.11], [9.416, 4.156, 3.953], [7.364, 1.463, 1.558], [10.611, 2.367, 5.723], [1.841, 4.437, 7.674], [1.64, 9.88, 6.982], [1.909, 7.276, 6.445], [7.132, 10.778, 8.949], [0.291, 7.876, 1.036], [8.632, 5.795, 2.347], [6.772, 10.365, 3.669], [9.346, 9.903, 6.98], [0.381, 5.123, 5.291], [2.446, 3.461, 4.888], [6.301, 7.376, 4.872], [9.908, 2.151, 2.446], [0.216, 10.082, 9.706], [1.453, 10.324, 4.361], [10.05, 7.322, 8.826], [6.409, 10.609, 6.257], [8.902, 10.145, 1.713], [3.987, 10.521, 1.842], [5.131, 8.393, 9.472], [4.273, 5.681, 9.362], [6.296, 9.289, 0.904], [1.132, 10.726, 1.823], [7.482, 1.92, 4.52], [7.353, 5.598, 8.141], [4.225, 5.42, 6.466], [4.322, 8.518, 6.713], [8.566, 9.065, 10.174], [1.097, 2.967, 9.934]], "Y": [[3.279, 7.231, 8.257], [8.042, 8.938, 5.378], [5.17, 6.738, 0.124], [0.054, 0.168, 5.995], [5.13, 8.895, 2.925], [0.296, 1.311, 0.51], [8.106, 7.849, 1.424], [5.717, 1.788, 8.628], [6.28, 5.495, 3.474], [2.113, 6.974, 1.994], [10.786, 9.322, 2.896], [2.516, 5.816, 4.902], [8.469, 3.335, 5.954], [0.108, 6.115, 7.254]], "Zr": [[5.546, 2.36, 1.078], [0.615, 8.11, 10.043], [8.638, 3.8, 1.877], [5.683, 0.897, 4.835], [7.426, 10.781, 0.182], [9.336, 10.653, 8.843], [8.441, 0.67, 3.138], [0.485, 2.944, 8.01], [9.892, 6.307, 4.093], [3.44, 3.29, 6.721], [2.844, 4.35, 9.923], [0.426, 3.351, 4.06], [2.004, 0.076, 8.644], [8.029, 4.031, 9.304], [8.078, 7.432, 8.991], [5.642, 9.611, 7.84], [2.671, 0.483, 2.986], [3.099, 3.806, 2.395], [6.115, 6.243, 6.529], [2.744, 9.035, 5.47], [4.007, 9.95, 10.783]]}}, "run_times": ["melt and quench on the learned potential PET-MAD-S 1.6 (with VASP's single points, to correct its pressure), 6 runs (98 atoms): 5,860 to 13,284 s each on 4 vCPUs (AMD EPYC).", "r²SCAN+rVV10 relaxation in VASP, 6 runs (98 atoms): 286 to 1,058 s each on 16 vCPUs (AMD EPYC, Intel Xeon).", "r²SCAN response to a field in VASP, 4 runs (98 atoms): 1,063 to 2,286 s each on 16 vCPUs (AMD EPYC, Intel Xeon).", "r²SCAN+rVV10 force constants in VASP, 4 runs (98 atoms): 606 to 839 s each on 16 vCPUs (AMD EPYC, Intel Xeon).", "r²SCAN+rVV10 elastic constants in VASP, 6 runs (98 atoms): 1,017 to 1,591 s each on 16 vCPUs (AMD EPYC).", "HSE06 levels in VASP, 4 runs (98 atoms): 297 to 409 s each on 16 vCPUs (AMD EPYC).", "r²SCAN optical spectrum in VASP, 4 runs (98 atoms): 607 to 1,400 s each on 16 vCPUs (AMD EPYC, Intel Xeon)."]}